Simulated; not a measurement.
{"formula": "GaN", "space_group": "P6_3mc", "property": "a dopant's or impurity's charge states, levels and formation energy", "of": {"defect": "interstitial Cr"}, "series": ["Guests between the atoms in GaN (P6_3mc)", "Cr between the atoms in different crystals"], "results": {"r²SCAN": {"method": {"name": "r²SCAN supercell at one k-point, searched from several starting structures in PBEsol, corrected for its size, and set against HSE06's band edges, with the energies of the states that are stable or nearly so from a larger supercell of 140 atoms", "program": "VASP 6.6.1 for the supercells and the alignment of the band edges, and our DFT code for the host's permittivities, gap in HSE06 and competing phases, with our own scripts for the search, the relaxations and the size correction", "known_error": "As it's run here, against 10 measured levels of interstitials (all in Si or Ge), this method was 0.08 eV off on average, or 7% of the gap (18% at worst), where guessing mid-gap is 27% off. Any that it didn't find in the gap (2) count as at its edge. That passed our mark. The tests of the method as it's run here weren't blind: the calculation, and our rules for which values count, were refined after results on those cases had been seen, though nothing was fitted to them. Formation energies were checked only for 8 interstitial 3d metals in Si, and were 0.43 eV (16%) from measured ones on average, and mostly too low.", "formation_energies": "They are VASP's, all lowered by 0.15 eV, which is our DFT code's difference from it on single points at a charge of +3, each with its own elements. That is because VASP's PAW files here are lighter."}, "values": {"host_band_gap_in_HSE06_eV": 3.21, "stable_charges": [3, 2, 1, 0], "further_charges_may_be_stable": true, "transition_levels": [{"charges": "+3/+2", "above_valence_band_eV": 1.63, "below_conduction_band_eV": 1.58}, {"charges": "+2/+1", "above_valence_band_eV": 2.38, "below_conduction_band_eV": 0.83}, {"charges": "+1/0", "above_valence_band_eV": 2.88, "below_conduction_band_eV": 0.33}], "formation_energy_with_fermi_level_at_valence_band_top_eV": {"+4": 1.06, "+3": 0.24, "+2": 1.87, "+1": 4.25, "0": 7.14}, "formation_energy_with_fermi_level_in_mid_gap_eV": 5.06, "growth_for_these_energies": {"favours_the_defect": "most", "chemical_potentials_from_elements_at_0_K_eV": {"Cr": -0.46}, "in_equilibrium_with": ["solid CrGa₄ from the Materials Project", "solid CrN from the Materials Project"]}, "unpaired_electrons": {"+3": 3, "+2": 4, "+1": 5, "0": 4}, "capture_of_a_carrier": {"charge_before": 2, "captures": "hole", "zero_phonon_line_eV": 1.63, "relaxation_energy_eV": 0.69, "mean_phonon_energy_meV": 67, "huang_rhys_factor": 10.3, "classical_barrier_to_nonradiative_capture_eV": 0.32, "emission_peak_if_radiative_eV": 0.94, "emission_width_at_300_K_eV": 0.55}}, "bader_charges": {"method": "Bader's partition of r²SCAN's density in our DFT code, on VASP's structures and spins, in units of e. They are usually much smaller than formal charges.", "by_the_cell's_charge": {"+3": {"guest": 1.47, "nearest_neighbours": [{"element": "Ga", "count": 3, "mean_charge": 1.63, "in_the_perfect_crystal": 1.67}, {"element": "N", "count": 6, "mean_charge": -1.63, "in_the_perfect_crystal": -1.67}]}, "+2": {"guest": 1.19, "nearest_neighbours": [{"element": "Ga", "count": 3, "mean_charge": 1.61, "in_the_perfect_crystal": 1.67}, {"element": "N", "count": 4, "mean_charge": -1.65, "in_the_perfect_crystal": -1.67}]}, "+1": {"guest": 0.84, "nearest_neighbours": [{"element": "Ga", "count": 6, "mean_charge": 1.59, "in_the_perfect_crystal": 1.67}, {"element": "N", "count": 3, "mean_charge": -1.66, "in_the_perfect_crystal": -1.67}]}, "0": {"guest": 0.8, "nearest_neighbours": [{"element": "Ga", "count": 1, "mean_charge": 0.99, "in_the_perfect_crystal": 1.67}, {"element": "N", "count": 3, "mean_charge": -1.66, "in_the_perfect_crystal": -1.67}]}}}, "second_code": {"method": "Our DFT code repeated the stable states in r²SCAN as single points on VASP's structures and spins, with its own PAW files and its own energies of the elements. It then searched each for a lower electronic state, with the spin free and the atoms held. The structures, the band edges, any change in a larger supercell and any hydrogen-like estimate are taken from the first calculation, so those aren't checked.", "levels_above_valence_band": {"(+3/+2)": {"VASP_eV": 1.63, "dft_eV": 1.68, "difference_as_percent_of_the_gap": 1.5}, "(+2/+1)": {"VASP_eV": 2.38, "dft_eV": 2.42, "difference_as_percent_of_the_gap": 1.1}, "(+1/0)": {"VASP_eV": 2.88, "dft_eV": 2.85, "difference_as_percent_of_the_gap": -1.0}}, "formation_energy_from_the_elements_in_mid_gap": {"VASP_eV": 4.75, "dft_eV": 4.6, "difference_as_percent": -3.1}, "search_by_charge": {"+3": "It found no state more than 0.05 eV lower.", "+2": "It found no state more than 0.05 eV lower.", "+1": "It found no state more than 0.05 eV lower.", "0": "It found no state more than 0.05 eV lower."}}}, "HSE06": {"method": {"name": "HSE06 supercell at one k-point, with the atoms relaxed from where r²SCAN left them after a search in PBEsol, and corrected for its size, with r²SCAN's changes of energy in a larger supercell of 140 atoms", "program": "Our DFT code, after the semilocal runs in VASP 6.6.1, with our own scripts for the search, the relaxations and the size correction", "known_error": "As it's run here, against 9 measured levels of interstitials (all in Si or Ge), this method was 0.13 eV off on average, or 12% of the gap (28% at worst), where guessing mid-gap is 26% off. Any that it didn't find in the gap (2) count as at its edge. That missed our pass mark, since it lacked over a fifth of the levels. It gave no value for 1 more. The tests of the method as it's run here weren't blind: the calculation, and our rules for which values count, were refined after results on those cases had been seen, though nothing was fitted to them."}, "values": {"host_band_gap_eV": 3.21, "stable_charges": [3, 2, 1, 0], "further_charges_may_be_stable": true, "transition_levels": [{"charges": "+3/+2", "above_valence_band_eV": 1.37, "below_conduction_band_eV": 1.85}, {"charges": "+2/+1", "above_valence_band_eV": 2.43, "below_conduction_band_eV": 0.78}, {"charges": "+1/0", "above_valence_band_eV": 3.03, "below_conduction_band_eV": 0.18}], "capture_of_a_carrier": {"charge_before": 3, "captures": "electron", "zero_phonon_line_eV": 1.85, "relaxation_energy_eV": 0.76, "mean_phonon_energy_meV": 73, "huang_rhys_factor": 10.5, "classical_barrier_to_nonradiative_capture_eV": 0.39, "emission_peak_if_radiative_eV": 1.09, "emission_width_at_300_K_eV": 0.59}}}, "DD-RSH-CAM": {"method": {"name": "DD-RSH-CAM supercell at one k-point, with the atoms relaxed from where r²SCAN left them after a search in PBEsol, and corrected for its size, with r²SCAN's changes of energy in a larger supercell of 140 atoms", "program": "Our DFT code, after the semilocal runs in VASP 6.6.1, with our own scripts for the search, the relaxations and the size correction", "known_error": "As it's run here, against 9 measured levels of interstitials (all in Si or Ge), this method was 0.23 eV off on average, or 20% of the gap (54% at worst), and mostly too high, where guessing mid-gap is 26% off. Any that it didn't find in the gap (2) count as at its edge. That missed our pass mark, since it lacked over a fifth of the levels. It gave no value for 1 more. The tests of the method as it's run here weren't blind: the calculation, and our rules for which values count, were refined after results on those cases had been seen, though nothing was fitted to them."}, "values": {"host_band_gap_eV": 3.63, "stable_charges": [3, 2, 1, 0], "further_charges_may_be_stable": true, "transition_levels": [{"charges": "+3/+2", "above_valence_band_eV": 1.59, "below_conduction_band_eV": 2.05}, {"charges": "+2/+1", "above_valence_band_eV": 3.01, "below_conduction_band_eV": 0.63}, {"charges": "+1/0", "above_valence_band_eV": null, "below_conduction_band_eV": null}], "capture_of_a_carrier": {"charge_before": 3, "captures": "electron", "zero_phonon_line_eV": 2.05, "relaxation_energy_eV": 0.8, "mean_phonon_energy_meV": 77, "huang_rhys_factor": 10.4, "classical_barrier_to_nonradiative_capture_eV": 0.48, "emission_peak_if_radiative_eV": 1.25, "emission_width_at_300_K_eV": 0.62}}}}, "agreement": "The functionals r²SCAN, HSE06 and DD-RSH-CAM agree that this defect can turn positive (a donor level), and that it is stable at a charge of +3, +2, +1 and 0. A level counts here however deep it is, and needn't dope the crystal. Further charges may be stable in each. Of the levels that can be compared, (+2/+1) differs most: r²SCAN, HSE06 and DD-RSH-CAM put it 74%, 76% and 83% of the way up their gaps, and differ by 9% of the gap. Levels that aren't settled in DD-RSH-CAM are left out of this comparison, and may differ more. These results aren't independent: the hybrids start from r²SCAN's structures and spins, or from each other's, and try no other charge, and r²SCAN takes HSE06's band edges.", "formation_energy_from_the_elements_in_mid_gap": {"about": "The guest comes from its element at 0 K, and any atom that it replaces returns to its own, so no compound limits their chemical potentials. The Fermi level is in the middle of HSE06's gap, and each method has its own lowest charge there. The elements have r²SCAN's structures and magnetic orders in each method, but for weak moments and moves worth under 0.05 eV, and any change that r²SCAN found in a larger supercell is added in each. Unless it's noted otherwise, the r²SCAN and rev-vdW-DF2 values are VASP's, shifted by our DFT code's difference from it on single points in r²SCAN. The HSE06 value comes from the same code and supercells as its levels, with no dispersion forces. The rev-vdW-DF2 value comes from single points in VASP on r²SCAN's structures and spins, at each charge within 0.5 eV of the lowest in r²SCAN. HSE06's and rev-vdW-DF2's formation energies haven't been checked against measurements. The charge in mid-gap is +3 in r²SCAN, +2 in HSE06, +3 in rev-vdW-DF2. HSE06's value rests on elemental Cr, and a hybrid is poorly suited to a magnetic metal.", "r²SCAN": {"program": "VASP, shifted towards our DFT code", "charge": 3, "energy_eV": 4.6}, "HSE06": {"program": "our DFT code", "charge": 2, "energy_eV": 4.37, "by_charge_with_fermi_level_at_valence_band_top_eV": {"+3": -0.21, "+2": 1.16, "+1": 3.59, "0": 6.62}}, "rev-vdW-DF2": {"program": "VASP, shifted towards our DFT code", "charge": 3, "energy_eV": 5.01}, "agreement": {"on_the_sign": "they agree", "spread_eV": 0.64, "spread_as_percent_of_the_mean_size": 14}}, "explaining_quantities": {"about": "These are for the first supercell, and the charges that came out stable, except those whose energy is only an estimate. Each functional relaxes from the last one's structure, and stops once it's predicted to gain under 8 meV more (16 in r²SCAN, after its first step), so distances may be a few hundredths of an Å off its own minimum, or still the last one's. One k-point can split bonds that should be equal, by as much as 6% for a soft centre in a narrow gap, and so a splitting of that size doesn't show a real distortion. A guest's move off its site may be false too. Orbitals are Kohn–Sham ones at the supercell's one k-point, which misses the band edges, and count from that functional's own valence-band top with no correction for the cell's charge, so they aren't transition levels. The nearest atoms needn't all be bonded.", "host_band_edges_on_r²SCAN's_structure_with_the_mean_potentials_aligned": {"r²SCAN": {"valence_band_top_eV": 0.0, "conduction_band_bottom_eV": 2.33}, "HSE06": {"valence_band_top_eV": -0.56, "conduction_band_bottom_eV": 2.65}}, "host_static_permittivity_in_r²SCAN_principal_values": [9.6, 9.6, 10.6], "r²SCAN": {"moments_and_shares": "within VASP's atomic spheres", "by_charge": {"+3": {"nearest_atoms_Å": {"N": [2.02, 2.02, 2.02, 2.3, 2.3, 2.32], "Ga": [2.33, 2.34, 2.34]}, "largest_move_of_a_host_atom_Å": 0.3, "the_cell's_moment_μB": 3, "moment_on_the_guest_μB": 2.48, "highest_filled_orbital": {"eV": -0.27, "percent_on_the_guest": 4}, "lowest_empty_orbital": {"eV": 2.0, "percent_on_the_guest": 67}}, "+2": {"nearest_atoms_Å": {"N": [2.03, 2.05, 2.07, 2.32, 2.5], "Ga": [2.33, 2.34, 2.36, 2.51]}, "largest_move_of_a_host_atom_Å": 0.26, "the_cell's_moment_μB": 4, "moment_on_the_guest_μB": 3.09, "highest_filled_orbital": {"eV": 1.63, "percent_on_the_guest": 70}, "lowest_empty_orbital": {"eV": 2.56, "percent_on_the_guest": 70}}, "+1": {"nearest_atoms_Å": {"N": [2.03, 2.04, 2.05], "Ga": [2.39, 2.4, 2.4, 2.4, 2.42, 2.43]}, "largest_move_of_a_host_atom_Å": 0.17, "the_cell's_moment_μB": 5, "moment_on_the_guest_μB": 3.49, "highest_filled_orbital": {"eV": 2.24, "percent_on_the_guest": 70}, "lowest_empty_orbital": {"eV": 3.21, "percent_on_the_guest": 4}}, "0": {"nearest_atoms_Å": {"N": [1.96, 1.97, 2.28], "Ga": [2.2, 2.45]}, "largest_move_of_a_host_atom_Å": 0.44, "the_cell's_moment_μB": 4, "moment_on_the_guest_μB": 3.02, "highest_filled_orbital": {"eV": 2.12, "percent_on_the_guest": 62}, "lowest_empty_orbital": {"eV": 3.43, "percent_on_the_guest": 6}}}}, "HSE06": {"moments_and_shares": "Hirshfeld's and Voronoi's, in our DFT code", "by_charge": {"+3": {"nearest_atoms_Å": {"N": [2.0, 2.01, 2.01, 2.29, 2.3, 2.31], "Ga": [2.34, 2.34, 2.35]}, "largest_move_of_a_host_atom_Å": 0.31, "the_cell's_moment_μB": 3, "moment_on_the_guest_μB": 2.59, "highest_filled_orbital": {"eV": -0.32, "percent_on_the_guest": 1}, "lowest_empty_orbital": {"eV": 3.09, "percent_on_the_guest": 57}}, "+2": {"nearest_atoms_Å": {"N": [2.02, 2.05, 2.07, 2.31, 2.48], "Ga": [2.34, 2.34, 2.37, 2.53]}, "largest_move_of_a_host_atom_Å": 0.27, "the_cell's_moment_μB": 4, "moment_on_the_guest_μB": 3.24, "highest_filled_orbital": {"eV": 1.17, "percent_on_the_guest": 56}, "lowest_empty_orbital": {"eV": 3.96, "percent_on_the_guest": 61}}, "+1": {"nearest_atoms_Å": {"N": [2.03, 2.03, 2.04], "Ga": [2.39, 2.4, 2.4, 2.42, 2.43, 2.43]}, "largest_move_of_a_host_atom_Å": 0.17, "the_cell's_moment_μB": 5, "moment_on_the_guest_μB": 3.75, "highest_filled_orbital": {"eV": 2.06, "percent_on_the_guest": 60}, "lowest_empty_orbital": {"eV": 4.12, "percent_on_the_guest": 2}}, "0": {"nearest_atoms_Å": {"N": [1.96, 1.96, 2.29], "Ga": [2.17]}, "largest_move_of_a_host_atom_Å": 0.46, "the_cell's_moment_μB": 4, "moment_on_the_guest_μB": 3.29, "highest_filled_orbital": {"eV": 2.18, "percent_on_the_guest": 25}, "lowest_empty_orbital": {"eV": 4.33, "percent_on_the_guest": 2}}}}, "DD-RSH-CAM": {"moments_and_shares": "Hirshfeld's and Voronoi's, in our DFT code", "by_charge": {"+3": {"nearest_atoms_Å": {"N": [2.01, 2.01, 2.01, 2.28, 2.28, 2.29], "Ga": [2.34, 2.34, 2.34]}, "largest_move_of_a_host_atom_Å": 0.31, "the_cell's_moment_μB": 3, "moment_on_the_guest_μB": 2.68, "highest_filled_orbital": {"eV": -0.34, "percent_on_the_guest": 0}, "lowest_empty_orbital": {"eV": 4.13, "percent_on_the_guest": 50}}, "+2": {"nearest_atoms_Å": {"N": [2.02, 2.05, 2.07, 2.3, 2.46, 2.51], "Ga": [2.34, 2.34, 2.36]}, "largest_move_of_a_host_atom_Å": 0.28, "the_cell's_moment_μB": 4, "moment_on_the_guest_μB": 3.35, "highest_filled_orbital": {"eV": 0.67, "percent_on_the_guest": 47}, "lowest_empty_orbital": {"eV": 4.57, "percent_on_the_guest": 1}}, "+1": {"nearest_atoms_Å": {"N": [2.06, 2.06, 2.06], "Ga": [2.37, 2.37, 2.37, 2.45, 2.45, 2.45]}, "largest_move_of_a_host_atom_Å": 0.18, "the_cell's_moment_μB": 5, "moment_on_the_guest_μB": 3.9, "highest_filled_orbital": {"eV": 1.76, "percent_on_the_guest": 58}, "lowest_empty_orbital": {"eV": 4.66, "percent_on_the_guest": 2}}}}}, "structure": {"host": {"relaxed_in": "r²SCAN", "relaxed_by": "our DFT code", "cell": {"a": 3.184, "c": 5.184}, "sites": [["Ga", "2b", "1/3", "2/3", 0], ["N", "2b", "1/3", "2/3", 0.3768]], "starting_structure": "a calculated one from the Materials Project"}, "defect_in_r²SCAN": {"supercell_vectors_Å": [[9.552, 0.0, 0.0], [4.776, 8.272, 0.0], [0.0, 0.0, 10.369]], "the_16_nearest_atoms_from_the_guest_by_charge_Å": {"+3": [["N", -1.53, -0.88, 0.99], ["N", 1.53, -0.87, 0.99], ["N", 0.01, 1.77, 0.99], ["N", 0.0, -1.77, -1.47], ["N", -1.54, 0.89, -1.47], ["N", 1.55, 0.9, -1.47], ["Ga", -1.79, -1.03, -1.09], ["Ga", 1.8, -1.02, -1.09], ["Ga", 0.01, 2.07, -1.08], ["Ga", -1.68, 0.98, 1.79], ["Ga", 0.0, -1.94, 1.79], ["Ga", 1.69, 0.98, 1.79], ["Ga", 0.01, -3.69, -0.89], ["Ga", -3.19, 1.85, -0.89], ["Ga", 3.2, 1.85, -0.89], ["N", 0.0, -3.69, 1.05]], "+2": [["N", -1.57, -0.92, 0.89], ["N", 1.56, -0.97, 0.91], ["N", -0.06, 1.85, 0.91], ["N", 1.48, 0.85, -1.58], ["Ga", -0.1, 2.01, -1.18], ["Ga", 1.68, -1.1, -1.19], ["Ga", -1.75, -1.04, -1.2], ["N", -1.64, 0.88, -1.66], ["Ga", 1.63, 0.94, 1.67], ["N", -0.05, -1.91, -1.69], ["Ga", -1.72, 0.97, 1.66], ["Ga", -0.02, -1.99, 1.66], ["Ga", 3.12, 1.79, -1.01], ["N", 3.15, 1.81, 0.93], ["N", -3.25, 1.82, 0.92], ["N", -0.05, -3.74, 0.92]], "+1": [["N", -0.02, 1.9, 0.7], ["N", 1.64, -0.98, 0.7], ["N", -1.66, -0.97, 0.7], ["Ga", -0.01, 1.94, -1.4], ["Ga", 1.68, -0.98, -1.4], ["Ga", -1.69, -0.98, -1.39], ["Ga", 1.69, 0.97, 1.41], ["Ga", -1.71, 0.97, 1.41], ["Ga", -0.01, -1.97, 1.41], ["N", 1.6, 0.92, -1.94], ["N", -1.61, 0.92, -1.94], ["N", -0.01, -1.86, -1.94], ["N", 3.2, 1.84, 0.67], ["N", -3.22, 1.84, 0.67], ["N", -0.01, -3.72, 0.67], ["N", 1.59, 0.92, 3.32]], "0": [["N", 1.24, -1.5, 0.23], ["N", -0.65, 1.84, 0.26], ["Ga", 1.47, 0.87, 1.39], ["N", -1.95, -1.11, 0.41], ["Ga", -0.35, -2.16, 1.12], ["Ga", 1.29, -1.24, -1.69], ["Ga", -0.44, 1.76, -1.67], ["Ga", -2.05, 0.8, 1.12], ["N", 1.2, 0.71, -2.16], ["Ga", -1.95, -1.11, -1.58], ["N", -0.39, -2.07, -2.24], ["N", -2.0, 0.73, -2.23], ["N", 2.91, 1.7, 0.47], ["Ga", 2.79, 1.63, -1.48], ["N", 1.34, 0.8, 3.27], ["Ga", 2.84, -2.04, 1.05]]}}}, "notes": {"on all the methods": ["Charges from +6 to 0 were calculated, in a supercell of 72 atoms whose images lie 9.6 Å apart. There, at one mean-value k-point, away from Γ, VASP relaxed 77 defect structures with PBEsol, and then, with r²SCAN, the best at each charge that the defect held. A relaxation stops, often at its first step in the second functional, once it is predicted to gain under 4 meV more in the first or 8 meV in the second (16 after its first step), and that gain is counted. One that runs out of steps may have up to 50 meV left. The size correction (after Kumagai and Oba) uses a static permittivity of 9.6 to 10.6 by axis. Of the structures in PBEsol, 24 began from random places, at charges of +3, +2, +1 and 0. Where PBEsol left other forms near the best there, the lowest few were relaxed in r²SCAN too. Last, ten in PBEsol began from the best structure of a nearby charge. That stage, with its finds carried to nearby charges, lowered the first supercell's own state by 0.56 eV at 0.", "Only its likeliest places and some random ones were calculated, so a lower one may have been missed.", "A guest that takes a host atom's site, and leaves that atom between the others, can count as this defect too, but the search often misses such forms. The values aren't compared with those of the two as separate defects, which may cost less.", "Only the nearest neighbours are listed, so longer bonds may be left out.", "Every value leaves out spin–orbit coupling, which in r²SCAN hardly changes the host's gap.", "The host was relaxed with its symmetry kept. On a coarser k-mesh that both codes took, VASP's gap with the supercell's PAW files differs from our DFT code's in HSE06 by −0.009 eV (−0.3%), and in DD-RSH-CAM by −0.003 eV (−0.1%).", "DD-RSH-CAM's share of exact exchange comes from the electronic permittivity in r²SCAN, and wasn't made self-consistent. Fitted to the screening in the random-phase approximation on r²SCAN's bands, its inverse range is 1.44 Å⁻¹.", "The search can still miss a lower structure. In 91 settled defects of a random sample, twelve further random starting structures at each charge that they held lowered the least energy at some Fermi level by over 0.1 eV in 11, in r²SCAN's first supercell. The median of those falls was 0.4 eV (17% of the gap), and the largest 1.9 eV. Counting unstable charges too, 27 of 424 states fell by over 0.1 eV. This record's values include no such further random structures.", "To scale any error here, 0.1 eV is 3.1% of this crystal's gap in HSE06. The tests and other runs of ours that the methods' notes cite mostly used earlier builds of the programs."], "on r²SCAN": ["Aligned by the mean electrostatic potential, HSE06's valence-band top lies 0.56 eV below r²SCAN's, and its conduction-band bottom 0.32 eV above r²SCAN's, whose gap is 2.33 eV with the supercell's settings. Unless it is said below, a deep level stays put while those edges move, so its depth changes by that edge's shift.", "With r²SCAN, VASP also relaxed the states that are stable or nearly so in a larger supercell, of 140 atoms whose images lie 12.2 Å apart, and corrected them likewise. That changed their energies by −0.21 eV at +3, −0.06 eV at +2, −0.06 eV at +1 and −0.19 eV at 0. The results include those changes, while the structures and the relaxation that follows a capture are the first cell's. Any other charge takes the change of the nearest one that was repeated. Counting from the valence-band top, the first cell alone gave (+3/+2) at 1.48 eV; (+2/+1) at 2.39 eV; (+1/0) at 3.01 eV. A still larger cell might move (+3/+2) and (+1/0) by up to as much again, either way.", "At a charge of +3, with three unpaired electrons and 91% of the atoms' spin on one Cr, it has 6 N at 2.02 to 2.32 Å and 3 Ga at 2.33 Å. At a charge of +2, with four unpaired electrons and 89% of the atoms' spin on one Cr, it has 4 N at 2.03 to 2.32 Å and 3 Ga at 2.33 to 2.36 Å. At a charge of +1, with five unpaired electrons and 84% of the atoms' spin on one Cr, it has 3 N at 2.04 Å and 6 Ga at 2.39 to 2.43 Å. At a charge of 0, with four unpaired electrons and 87% of the atoms' spin on one Cr, it has 3 N at 1.96 to 2.28 Å and 1 Ga at 2.20 Å.", "From its element at 0 K, whatever else that would form, it costs 0.46 eV less.", "At a charge of +2 the defect can capture a hole from the valence-band top, which frees 1.63 eV. The atoms then move, by 2.1 amu^½ Å in mass-weighted distance, and give 0.69 eV to phonons, so the emission peaks at 0.94 eV. Of that relaxation, 0.19 eV is the correction for the cell's size, mostly for the ions' polarisation beyond it. The motion and its forces are only those within the cell. By the forces that set off that motion, the phonons' mean energy is 67 meV, and so the Huang–Rhys factor is 10. That makes the band 0.51 eV wide at half its height in the cold, and 0.55 eV at 300 K. The two states' parabolas cross 0.32 eV up, which is the classical barrier to capture without light. Any error in HSE06's gap passes into these energies. Stiff modes rule the phonons' mean energy, so the Huang–Rhys factor is a lower bound. This isn't the light of a transition within Cr's own d or f shells, which wasn't calculated. In our tests of an earlier version of this method in GaN, emission peaks were 0.15 to 0.9 eV too low, or 4 to 26% of its gap.", "Where Cr has a partly filled d or f shell, its levels are less sure, since r²SCAN misplaces such a shell. At a charge of +4 a state with four unpaired electrons lay lowest in PBEsol, but had some of its charge in a band. So the one that was kept, with two unpaired electrons, may be an excited state, and that charge more stable than it seems. No run was made at a negative charge, since the search stops where PBEsol shows no level of the defect's own for more electrons, so such a state isn't ruled out.", "With the Fermi level at the valence-band top, the formation energy is 2.05 eV at a charge of +5. By these runs that charge is never stable, and in a larger cell the defect may not keep it.", "No formation energy is given at a charge of +6, where the spin that lay lowest in PBEsol had some of its charge in a band, so that the one that was kept may be an excited state.", "N₂ is taken as no richer than at 1000 K and 1 bar, and all else is at 0 K.", "The size correction reaches 4.0 eV in the first supercell, so the energy at a charge of +4 and +3 is less sure. HSE06 often makes so wide a gap too narrow, by a few tenths of an eV or, in the widest, by over 2 eV, so levels may lie further from one edge or both than is given, and one just inside the true gap may be missed. The edges' error also passes into the formation energies of charged states, and of those with a shallow or localised carrier.", "The chemical potentials rest on energies at 0 K in r²SCAN, by our DFT code, of the elements, the host and any competing phases, each relaxed within its symmetry and searched for lower magnetic states in small cells. Those phases were picked from lists of known and predicted crystals by earlier calculations and learned potentials' estimates, so one may have been missed. Unmeasured cells that seem to be only the host with a little of the guest weren't counted."], "on HSE06": ["Our DFT code then relaxed the perfect cell and ten of the defect's structures in HSE06, on the same lattice. The perfect cell's atoms hardly moved. The valence-band top and the gap of 3.21 eV are HSE06's by our DFT code for the crystal's own cell, whose atoms were relaxed likewise, but on a k-mesh and with its symmetry kept. That hardly changed the gap.", "At each structure's end our DFT code searched for a lower electronic state, with the net spin free. The atoms were held in that search, so it can miss a state that is lower only once they have moved. For the states that count it found none more than 0.03 eV lower.", "With r²SCAN, VASP also relaxed the states that are stable or nearly so in a larger supercell, of 140 atoms whose images lie 12.2 Å apart, and corrected them likewise. That changed their energies by −0.21 eV at +3, −0.06 eV at +2, −0.06 eV at +1 and −0.19 eV at 0. HSE06 wasn't run in that cell, and its energies at those charges are given the same changes. A still larger cell might move a level by up to as much again, either way. Any other charge takes the change of the nearest one that was repeated.", "As the Fermi level rises through the gap, the defect's charge goes from +3 to +2, then +1, then 0. (+3/+2) lies 1.37 eV above the valence-band top and 1.85 eV below the conduction-band bottom. (+2/+1) lies 2.43 eV above the valence-band top and 0.78 eV below the conduction-band bottom. (+1/0) lies 3.03 eV above the valence-band top and 0.18 eV below the conduction-band bottom. No negative state was found to be stable in the gap.", "Counting from the valence-band top, the study from r²SCAN's energies, in the same gap, has (+3/+2) at 1.63 eV; (+2/+1) at 2.38 eV; (+1/0) at 2.89 eV.", "At a charge of +3, with three unpaired electrons and 85% of the atoms' spin on one Cr, it has 6 N at 2.00 to 2.31 Å and 3 Ga at 2.34 Å. At a charge of +2, with four unpaired electrons and 81% of the atoms' spin on one Cr, it has 4 N at 2.02 to 2.31 Å and 3 Ga at 2.34 to 2.37 Å. At a charge of +1, with five unpaired electrons and 75% of the atoms' spin on one Cr, it has 3 N at 2.04 Å and 6 Ga at 2.39 to 2.43 Å. At a charge of 0, with four unpaired electrons and 81% of the atoms' spin on one Cr, it has 3 N at 1.96 to 2.29 Å and 1 Ga at 2.17 Å.", "The defect's own relaxation in HSE06 gained 0.19 eV at +6, 0.10 eV at +5, 0.03 eV at +4, 0.01 eV at +3, 0.01 eV at +2, 0.01 eV at +1 and 0.01 eV at 0.", "At a charge of +3 the defect can capture an electron from the conduction-band bottom, which frees 1.85 eV. The atoms then move, by 2.0 amu^½ Å in mass-weighted distance, and give 0.76 eV to phonons, so the emission peaks at 1.09 eV. Of that relaxation, 0.16 eV is the correction for the cell's size, mostly for the ions' polarisation beyond it. The motion and its forces are only those within the cell. By the forces that set off that motion, the phonons' mean energy is 73 meV, and so the Huang–Rhys factor is 10. That makes the band 0.55 eV wide at half its height in the cold, and 0.59 eV at 300 K. The two states' parabolas cross 0.39 eV up, which is the classical barrier to capture without light. Any error in HSE06's gap passes into these energies. Stiff modes rule the phonons' mean energy, so the Huang–Rhys factor is a lower bound. This isn't the light of a transition within Cr's own d or f shells, which wasn't calculated. This hybrid's light, as it's calculated here, wasn't checked against measurement.", "Where Cr has a partly filled d or f shell, its levels are less sure, since its starting structures and spins come from semilocal functionals, and a hybrid too can misplace such a shell. No run was made at a negative charge, since the search stops where PBEsol shows no level of the defect's own for more electrons, so such a state isn't ruled out.", "HSE06 often makes so wide a gap too narrow, by a few tenths of an eV or, in the widest, by over 2 eV, so levels may lie further from one edge or both than is given, and one just inside the true gap may be missed."], "on DD-RSH-CAM": ["Our DFT code then relaxed the perfect cell and ten of the defect's structures in DD-RSH-CAM, on the same lattice. The perfect cell's atoms hardly moved. The valence-band top and the gap of 3.63 eV are DD-RSH-CAM's by our DFT code for the crystal's own cell, whose atoms were relaxed likewise, but on a k-mesh and with its symmetry kept. That hardly changed the gap. DD-RSH-CAM's share of exact exchange falls from 100% at short range to 18% at long range, which is the inverse of the crystal's electronic permittivity, and is half way between at 0.3 Å.", "At each structure's end our DFT code searched for a lower electronic state, with the net spin free. The atoms were held in that search, so it can miss a state that is lower only once they have moved. At a charge of +6 it found a state 0.11 eV lower, with a net moment of 0.0 μB, which isn't counted, since a carrier is in a band or a wide orbital there, which gains too much by exchange with itself in so small a cell.", "With r²SCAN, VASP also relaxed the states that are stable or nearly so in a larger supercell, of 140 atoms whose images lie 12.2 Å apart, and corrected them likewise. That changed their energies by −0.21 eV at +3, −0.06 eV at +2, −0.06 eV at +1 and −0.19 eV at 0. DD-RSH-CAM wasn't run in that cell, and its energies at those charges are given the same changes. A still larger cell might move a level by up to as much again, either way. Any other charge takes the change of the nearest one that was repeated.", "As the Fermi level rises through the gap, the defect's charge goes from +3 to +2, then +1, then 0. (+3/+2) lies 1.59 eV above the valence-band top and 2.05 eV below the conduction-band bottom. (+2/+1) lies 3.01 eV above the valence-band top and 0.63 eV below the conduction-band bottom. (+1/0) isn't settled: at a charge of 0, a further electron may well be held like the one before it, but this method can't show by how much. It isn't known whether the defect can turn negative.", "Counting from the valence-band top, the study from r²SCAN's energies, in HSE06's gap of 3.2 eV, has (+3/+2) at 1.63 eV; (+2/+1) at 2.38 eV; (+1/0) at 2.89 eV. That puts (+3/+2) 1.58 eV, (+2/+1) 0.83 eV and (+1/0) 0.33 eV below HSE06's conduction-band bottom.", "At a charge of +3, with three unpaired electrons and 88% of the atoms' spin on one Cr, it has 6 N at 2.01 to 2.29 Å and 3 Ga at 2.34 Å. At a charge of +2, with four unpaired electrons and 84% of the atoms' spin on one Cr, it has 5 N at 2.02 to 2.46 Å and 3 Ga at 2.35 Å. At a charge of +1, with five unpaired electrons and 78% of the atoms' spin on one Cr, it has 3 N at 2.06 Å and 6 Ga at 2.37 to 2.45 Å.", "The defect's own relaxation in DD-RSH-CAM gained 0.30 eV at +6, 0.07 eV at +5, 0.14 eV at +4, 0.02 eV at +3, 0.03 eV at +2, 0.03 eV at +1 and 0.06 eV at 0.", "At a charge of +3 the defect can capture an electron from the conduction-band bottom, which frees 2.05 eV. The atoms then move, by 1.9 amu^½ Å in mass-weighted distance, and give 0.80 eV to phonons, so the emission peaks at 1.25 eV. Of that relaxation, 0.16 eV is the correction for the cell's size, mostly for the ions' polarisation beyond it. The motion and its forces are only those within the cell. By the forces that set off that motion, the phonons' mean energy is 77 meV, and so the Huang–Rhys factor is 10. That makes the band 0.59 eV wide at half its height in the cold, and 0.62 eV at 300 K. The two states' parabolas cross 0.48 eV up, which is the classical barrier to capture without light. Any error in DD-RSH-CAM's gap passes into these energies. Stiff modes rule the phonons' mean energy, so the Huang–Rhys factor is a lower bound. This isn't the light of a transition within Cr's own d or f shells, which wasn't calculated. This hybrid's light, as it's calculated here, wasn't checked against measurement.", "Where Cr has a partly filled d or f shell, its levels are less sure, since its starting structures and spins come from semilocal functionals, and a hybrid too can misplace such a shell.", "These further numbers aren't settled. By DD-RSH-CAM's own states, at +6, +5, +4, +3, +2, +1 and 0, (+1/0) lies 0.01 eV inside the conduction band."]}, "run_times": ["HSE06 single point, with a search for lower states, in our DFT code (72 atoms): 183 s on 8 vCPUs (AMD EPYC).", "HSE06 relaxation, with a search for lower states, in our DFT code, 2 runs (72 to 73 atoms): 93 to 1,485 s each on 8 vCPUs (AMD EPYC, Intel Xeon).", "HSE06 band edges of the host in our DFT code (4 atoms): 6 s on 16 vCPUs (AMD EPYC).", "HSE06 relaxation of the host's own cell in our DFT code (4 atoms): 14 s on 8 vCPUs (Intel Xeon).", "HSE06 band edges of the host in our DFT code (4 atoms): 13 s on 8 vCPUs (AMD EPYC).", "HSE06 relaxation, with a search for lower states, in our DFT code, 10 runs (73 atoms): 17 to 26 s each on one H200.", "DD-RSH-CAM single point, with a search for lower states, in our DFT code (72 atoms): 326 s on 8 vCPUs (AMD EPYC).", "DD-RSH-CAM relaxation, with a search for lower states, in our DFT code, 2 runs (72 to 73 atoms): 157 to 1,452 s each on 8 vCPUs (AMD EPYC).", "DD-RSH-CAM band edges of the host in our DFT code (4 atoms): 7 s on 16 vCPUs (AMD EPYC).", "DD-RSH-CAM relaxation of the host's own cell in our DFT code (4 atoms): 15 s on 8 vCPUs (AMD EPYC).", "DD-RSH-CAM band edges of the host in our DFT code (4 atoms): 21 s on 8 vCPUs (Intel Xeon).", "DD-RSH-CAM relaxation, with a search for lower states, in our DFT code, 10 runs (73 atoms): 28 to 89 s each on one H200.", "HSE06 single point, with a search for lower states, in our DFT code (73 atoms): 19 s on one H200.", "DD-RSH-CAM single point, with a search for lower states, in our DFT code (73 atoms): 47 s on one H200.", "HSE06 single point of a reference in our DFT code (2 atoms): 151 s on 8 vCPUs (Intel Xeon).", "r²SCAN single point, with a search for lower states, in our DFT code, 5 runs (72 to 73 atoms): 39 to 117 s each on 8 vCPUs (AMD EPYC, Intel Xeon).", "r²SCAN single point of a reference in our DFT code (2 atoms): 21 s on 8 vCPUs (Intel Xeon)."]}